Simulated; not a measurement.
{"formula": "CrRh2", "space_group": "I4/mmm", "property": "magnetic ground state among collinear orders", "method": {"name": "r²SCAN", "program": "dft", "known_error": "On metals of V to Ni other than oxides and halides in our tests, it told rightly whether a magnet has a net moment or is an antiferromagnet in 82 of 96, made strong magnets' net moments 14% too large on average, and gave moments to 13 of 22 that have no magnetic order. Its competing phases and elements may have used any of our builds. Put on one zero, their energies agreed within 0.13 meV per atom in nine of ten, but about one magnetic run in fifty ended in another state."}, "notes": ["The moments are spins alone, and a site's is that within a sphere whose radius is about 0.4 of its atom's shortest bond.", "r²SCAN puts the magnetic metals Cr, Fe and Co too low in energy beside many of their compounds, so one that has been made can seem unstable, most of all where that element is among its competing phases.", "Plain r²SCAN's moments in the antiferromagnetic metals that we tested were about right where the measured ones are large, but 1 to 2 μB too high where those are about 2 μB or less. Plain r²SCAN also gives moments, small or large, to many metals that have no magnetic order.", "r²SCAN's large moments on Cr made several metals' volumes over 5% too large in our tests."], "caution": "Some of these results are doubtful; see the notes after them.", "values": {"magnetic_order": "antiferromagnetic", "kind_of_order_is_decided_in_this_method": true, "net_moment_μB_per_formula_unit": 0.0, "site_moments_μB": {"Cr": [2.59, -2.59], "Rh": [0.05, -0.05]}, "list_of_orders": [{"order": "the ground state's order (spins opposed in all of the Cr–Cr pairs at 2.71 Å and half at 5.86 Å)", "energy_meV_per_magnetic_atom": -182}, {"order": "spins opposed in half of the Cr–Cr pairs at 2.71 Å and half at 5.86 Å", "energy_meV_per_magnetic_atom": -97}, {"order": "spins opposed in half of the Cr–Cr pairs at 2.71 Å and 3/4 at 5.86 Å", "energy_meV_per_magnetic_atom": -77}, {"order": "spins opposed in half of the Cr–Cr pairs at 2.71 Å and 1/4 at 5.86 Å", "energy_meV_per_magnetic_atom": -38}, {"order": "parallel spins", "energy_meV_per_magnetic_atom": 0}]}, "structure": {"cell": {"a": 2.678, "c": 11.309}, "sites": [["Cr", "2a", 0, 0, 0], ["Rh", "4e", 0, 0, 0.3369]], "relaxed_in": "r²SCAN", "starting_structure": "a calculated one from the Alexandria database"}, "ground_state": {"method": "r²SCAN", "program": "dft", "energy_above_hull_meV_per_atom": 38}, "notes_on_the_results": {"notes": ["By their coarse meshes of k-points, the list's energies can be several meV off.", "Spins are opposed in all of the Cr–Cr pairs at 2.68 Å and in none at 3.79 Å. The spins form alternating (110) layers, 1.9 Å apart.", "This is the lowest state found from eight collinear starts. The list's distances and energies, per Cr, are from rougher runs with fewer k-points, on the structure relaxed from parallel spins. With the two compared states relaxed and with the full k-points, this state lies 210 meV per Cr below parallel spins. The list leaves out further states, from +43 up."]}}